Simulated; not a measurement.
{"formula": "KHg(OCN)3", "space_group": "Pnma", "property": "refractive index and optical absorption", "method": {"name": "r²SCAN by independent particles, moved to HSE06's gap, without excitons, local fields, phonons or spin–orbit coupling", "program": "dft", "known_error": "In our tests on 54 crystals with direct gaps over 1.2 eV, it missed the refractive index measured below the gap by 3% on average, while Abbe numbers were about a quarter too high, and absorption near the edge was often only half the measured."}, "notes": ["Local fields, which are strong in a molecule or a molecular ion, would lower the index most along its bonds, and can halve the birefringence, though they hardly changed a carbonate's. If p, d or f levels of Hg form a band edge, spin–orbit coupling mixes them, which can brighten a weak or forbidden transition, though not one that parity forbids, and can shrink the spread between polarisations.", "The remaining notes are on the crystal's structure and ground state.", "The gap in r²SCAN is typically 20 to 30% too narrow, by our tests."], "structure": {"cell": {"a": 10.394, "b": 3.963, "c": 17.456}, "sites": [["K", "4c", 0.09, 0.25, 0.1616], ["Hg", "4c", 0.1494, 0.25, 0.5364], ["C", "4c", 0.1269, 0.25, 0.371], ["C", "4c", 0.1204, 0.25, 0.9664], ["C", "4c", 0.1192, 0.25, 0.7013], ["O", "4c", 0.029, 0.25, 0.9245], ["O", "4c", 0.0406, 0.25, 0.7505], ["O", "4c", 0.1876, 0.25, 0.3136], ["N", "4c", 0.06, 0.25, 0.4275], ["N", "4c", 0.2028, 0.25, 0.6536], ["N", "4c", 0.2104, 0.25, 0.009]], "relaxed_in": "r²SCAN", "starting_structure": "a measured one from the Crystallography Open Database"}, "values": {"refractive_index_at_long_wavelengths": 1.69, "electronic_permittivity": 2.84, "refractive_index_at_589_nm": 1.71, "refractive_index_at_589_nm_by_polarisation": {"along a": 1.75, "along b": 1.52, "along c": 1.86}, "birefringence_at_long_wavelengths": 0.318, "birefringence_at_589_nm": 0.341, "abbe_number": 36, "onset_of_direct_absorption_at_1_per_μm_eV": 4.94, "onset_above_band_gap_eV": 0.17, "onset_of_direct_absorption_at_10_per_μm_eV": 6.04, "direct_absorption_at_589_nm_per_μm": 0, "efficiency_of_an_ideal_solar_cell_0.5_μm_thick_by_direct_absorption_percent": 0.0}, "ground_state": {"method": "r²SCAN", "program": "dft", "energy_above_hull_meV_per_atom": 191, "magnetic_order": "none"}, "notes_on_the_results": {"notes": ["Every transition is moved up by 1.05 eV, which makes the least direct gap 4.88 eV, as in HSE06. The band gap in HSE06 is 4.77 eV, and without phonons nothing is absorbed between the two.", "The transition across r²SCAN's least direct gap, at Γ, is forbidden or nearly so: its Kane energy 2|p|²/m is under 0.01 eV. The first transition at that point whose mean Kane energy is 1 eV or more lies 1.24 eV higher.", "Some polarisation reaches 1 per μm at 4.93 eV, and at 5.02 eV all of them do, a spread of 0.09 eV. By axis, it is first reached at 4.95 eV along a, 5.02 eV along b and 4.93 eV along c.", "Up to 12 eV, the mean ε₂, smoothed by 0.1 eV, has peaks of 0.55 at 5.3 eV, 4.7 at 6.6 eV, 4.6 at 8.4 eV and 5.5 at 9.3 eV.", "The onsets share the error of HSE06's gap. In our tests on crystals other than halides to which it gave 4 to 6 eV, HSE06 missed 14 measured band gaps by 0.4 eV on average, nearly always too narrow, and 28 edges of absorption by as much, either way."]}, "run_times": {"this_property": ["HSE06 single point with band energies (44 atoms, 10 k-points, bands at 8 k-points): 27 s on 32 vCPUs (AMD EPYC).", "r²SCAN single point with independent-particle optics (44 atoms, 24 k-points, 294 bands, k·p interpolation between the k-points): 2.9 min on 4 vCPUs (AMD EPYC).", "r²SCAN single point with independent-particle optics (44 atoms, 24 k-points, 1 k-point for the optics, 81 empty bands): 25 s on 16 vCPUs (AMD EPYC).", "Together these used 33 vCPU-minutes."]}}